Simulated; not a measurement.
{"formula": "Nb5Si3", "space_group": "P6_3/mcm", "property": "dilute substitutional solute", "of": {"solute": "B", "on_the_site_of": "Si"}, "method": {"name": "r²SCAN supercell, relaxed in a fixed cell and corrected for its strain", "program": "dft", "known_error": "In pure non-magnetic metals, plain r²SCAN missed 22 measured heats of solution by 0.13 eV on average and up to 0.5, 32 changes of volume by 0.6 Å³ and up to 3.8, with transition metals' the worst, and 18 bindings with a vacancy by 0.07 eV and up to 0.2, and all three heats at saturation were 0.3 to 0.7 eV too high; no compound was checked."}, "notes": ["One atom of B took the place of one of Si in a supercell of 96 atoms that repeats every 10.5 Å, and the atoms were relaxed in the fixed cell.", "The remaining notes are on the crystal's structure and ground state.", "A real form can lie above another if it is made at high pressure or temperature. DFT can also misrank two forms, as r²SCAN puts rutile above anatase, and hcp Co above bcc."], "structure": {"cell": {"a": 7.557, "c": 5.25}, "sites": [["Nb", "4d", "1/3", "2/3", 0], ["Nb", "6g", 0.2506, 0, 0.25], ["Si", "6g", 0.607, 0, 0.25]], "relaxed_in": "r²SCAN", "starting_structure": "a calculated one from the Materials Project"}, "values": {"replaces": "Si", "heat_of_solution_from_its_element_eV": -0.31, "chemical_potential_of_the_replaced_atom_for_that_heat_from_its_element_eV": -1.37, "heat_of_solution_at_saturation_eV": 1.58, "change_of_volume_Å3_per_solute_atom": -6.2}, "ground_state": {"method": "r²SCAN", "program": "dft", "energy_above_hull_meV_per_atom": 107, "magnetic_order": "none"}, "notes_on_the_results": {"notes": ["Its heat of solution on Si is −0.31 eV, counted from α-rhombohedral B (space group R-3m), so dissolving it gives off heat. By these energies the host lies above a mixture of other phases, and so can't grow in equilibrium. The conditions that those would set stand in for its growth, with a chemical potential, counted from the element at 0 K, of −1.37 eV for Si. At saturation the heat on Si is 1.58 eV, with chemical potentials, counted from the elements at 0 K, of −1.89 eV for B and −1.37 eV for Si, in equilibrium with solid Nb₃Si₂ from the Materials Project, solid Nb₂Si (structure by analogy) and solid Nb₁₀Si₆B (structure by analogy). That heat depends on how stable solid Nb₂Si and solid Nb₁₀Si₆B really are, for which only a predicted structure was used. The higher the heat at saturation, the less dissolves there. The other elements' sites weren't calculated, and may be cheaper. The host lies 46 meV per atom above its competing phases of other formulas, and is taken as level with them for the chemical potentials, which is a convention: setting them by the host and some of those phases could move a heat by many times that much.", "Relaxing moves the nearest atoms: 9 Nb by 0.11 Å inwards on average; 2 Si by 0.05 Å outwards. The B ends 0.05 Å off the site, and as nearest neighbours has 9 Nb at 2.45 to 2.66 Å and 2 Si at 3.16 Å. By the cell's stress and the host's bulk modulus, each atom of B would shrink the crystal by 6.2 Å³, or 38% of a mean atom's volume. For the fixed cell's strain, 0.01 eV has been taken off its energy there. This state has no moments, and no run started with one on the solute.", "No site between the atoms was calculated, and B usually prefers one in a metal. The cell was relaxed again after the B had been pushed 0.3 Å off its place, so that no symmetry could hold it. That gained no more than 0.02 eV. A lower form may still have been missed. Zero-point motion and the entropy of vibrations are left out.", "The remaining notes are on the crystal's structure and ground state.", "The crystal lies 107 meV per atom above another structure of this formula, a measured one (COD 1528784) in space group I4/mcm."]}, "run_times": {"this_property": ["Choice of a supercell: 2 s on 16 vCPUs (AMD EPYC).", "r²SCAN single point, 6 runs: from 11 s (16 atoms, 900 k-points) to 3.6 min (96 atoms, 150 k-points) on 16 vCPUs, summing to 9.6 min.", "r²SCAN relaxation in a fixed cell, 3 runs (96 atoms, 12 k-points): from 53 s (5 steps) to 1.7 min (6 steps) on 16 vCPUs (AMD EPYC), summing to 3.9 min.", "Together these used 3.6 vCPU-hours.", "Its runs, timed or not, include those on the perfect crystal, but not any shared ones behind its elements' energies and its competing phases."]}}